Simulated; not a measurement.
{"formula": "Ti8TaNb2", "space_group": "C2/m", "property": "relaxed structure and formation energy", "method": {"name": "r²SCAN", "program": "dft", "known_error": "On alloys and other crystals with few anions or none in our tests, it missed measured formation enthalpies by 0.05 eV per atom and volumes by 1.5% on average. Its competing phases and elements may have used any of our builds. Put on one zero, their energies agreed within 0.13 meV per atom in nine of ten, but about one magnetic run in fifty ended in another state."}, "notes": ["The values with spin–orbit coupling rest on a further run, with no atom moved and the spins started along c. All the others leave it out.", "The hull is built from a list of measured and predicted phases of these elements, in the same method. Most of those were relaxed by a learned potential and then loosely by DFT, which in a few left the potential's cell as it was.", "In our tests the cohesive energies of 22 transition metals missed by 0.4 eV per atom on average, and a compound carries its elements' errors in proportion.", "The states at the Fermi level are averaged over about 0.1 eV.", "A label such as Ti1 counts that element's sites, in the structure's order.", "The formation energy is relative to ω-Ti (lower in r²SCAN than its usual form), bcc Ta and bcc Nb.", "Our list of phases has no other structure of this formula, so none was compared.", "r²SCAN can give a metal moments that are too large, or that the real one lacks, and can choose the wrong order."], "caution": "Some of these results are doubtful; see the notes after them.", "structure": {"cell": {"a": 13.869, "b": 4.59, "c": 6.911, "beta": 118.59}, "sites": [["Ti", "4i", 0.099, 0, 0.4586], ["Ti", "4i", 0.1761, 0, 0.9098], ["Ti", "4i", 0.3508, 0, 0.8068], ["Ti", "4i", 0.4685, 0, 0.2649], ["Ta", "2a", 0, 0, 0], ["Nb", "4i", 0.2833, 0, 0.3549]], "relaxed_in": "r²SCAN", "before_relaxation": {"source": "a calculated one from the Alexandria database", "space_group": "C2/m", "cell": {"a": 13.918, "b": 4.507, "c": 6.89, "beta": 117.1}, "sites": [["Ti", "4i", 0.1002, 0, 0.4496], ["Ti", "4i", 0.1728, 0, 0.9], ["Ti", "4i", 0.3503, 0, 0.8074], ["Ti", "4i", 0.4706, 0, 0.2632], ["Ta", "2a", 0, 0, 0], ["Nb", "4i", 0.2861, 0, 0.3487]]}}, "values": {"formation_energy_eV_per_atom": 0.076, "energy_above_hull_meV_per_atom": 77, "cohesive_energy_eV_per_atom": 5.22, "band_gap_eV": 0.0, "states_at_fermi_level_per_eV_per_atom": 1.19, "unenhanced_sommerfeld_coefficient_mJ_per_K2_per_mol_of_atoms": 2.8, "density_g_per_cm3": 6.45, "volume_Å3_per_atom": 17.56, "magnetic_order": "ferrimagnetic", "kind_of_order_is_decided_in_this_method": false, "net_moment_μB_per_formula_unit": 2.43, "formation_energy_with_spin_orbit_eV_per_atom": 0.074, "band_gap_with_spin_orbit_eV": 0.0, "states_at_fermi_level_with_spin_orbit_per_eV_per_atom": 1.17, "dimensions_of_bonding": 3, "is_polar": false, "nearest_neighbours_Å": {"Ti–Nb": 2.7, "Ti–Ti": 2.77, "Ti–Ta": 2.79}, "neighbours": {"Ti1": "3 Nb (2 at 2.75 and 1 at 2.97 Å), 10 Ti at 2.77 to 3.43 Å and 1 Ta at 2.79 Å", "Ti2": "3 Nb (1 at 2.70 and 2 at 3.15 Å), 9 Ti at 2.77 to 3.43 Å and 1 Ta at 2.80 Å", "Ti3": "8 Ti at 2.78 to 3.22 Å, 3 Nb (1 at 2.80 and 2 at 2.83 Å) and 2 Ta at 2.95 Å", "Ti4": "9 Ti (7 at 2.78 to 2.93 and 2 at 3.39 Å), 2 Nb at 2.92 and 3.18 Å and 2 Ta at 3.09 Å", "Ta": "12 Ti at 2.79 to 3.09 Å and 2 Nb at 3.50 Å", "Nb": "11 Ti at 2.70 to 3.18 Å, 2 Nb at 3.45 Å and 1 Ta at 3.50 Å"}, "lowest_mixture_of_other_formulas": [{"formula": "Ti", "share_of_atoms": 0.727}, {"formula": "Ta2Nb3", "space_group": "C2/m", "share_of_atoms": 0.187, "formation_energy_eV_per_atom": -0.005, "structure_is_by_analogy": true}, {"formula": "Ta3Nb13", "space_group": "Amm2", "share_of_atoms": 0.086, "formation_energy_eV_per_atom": -0.003, "structure_is_from": "Alexandria"}], "energy_above_that_mixture_meV_per_atom": 77}, "notes_on_the_results": {"notes": ["DFT reaches this structure both by itself and after a learned potential has taken the relaxation's first steps. No distortion of lower symmetry was looked for, except any that an order of spins or orbitals brings, so the crystal may be unstable against one.", "The magnetic order is undecided, since the lowest states are too close to rank with confidence."]}, "run_times": {"relaxation_and_ground_state": ["The learned potential PET-MAD, first guess at the structure, which DFT may not use (11 atoms): 11 s on 4 vCPUs (AMD EPYC).", "r²SCAN single point, 2 runs (11 atoms): 16 s (200 k-points, light settings) and 33 s (48 k-points, spin-polarised) on 4 vCPUs (AMD EPYC).", "r²SCAN single point, 43 runs (spin-polarised): from 12 s (11 atoms, 200 k-points, light settings) to 2.0 min (22 atoms, 120 k-points, light settings) on 16 vCPUs (AMD EPYC), summing to 30 min.", "r²SCAN relaxation, 5 runs (spin-polarised): from 18 s (11 atoms, 192 k-points, 2 steps) to 2.6 min (22 atoms, 120 k-points, 9 steps) on 16 vCPUs (AMD EPYC), summing to 6.4 min.", "r²SCAN single point (11 atoms, 48 k-points, spin-polarised): 3.3 min on 4 vCPUs (AMD EPYC).", "r²SCAN single point, 8 runs (spin-polarised, light settings): from 48 s (11 atoms, 200 k-points) to 6.8 min (22 atoms, 120 k-points) on 16 vCPUs (AMD EPYC), summing to 25 min.", "r²SCAN single point with band energies (11 atoms, 576 k-points, bands at 296 k-points, spin-polarised): 41 s on 16 vCPUs (AMD EPYC).", "r²SCAN single point with density of states (11 atoms, 135 k-points, 1,080-point k-mesh for the density of states, spin-polarised): 22 s on 16 vCPUs (AMD EPYC).", "r²SCAN+SOC single point with density of states (11 atoms, 135 k-points, 1,080-point k-mesh for the density of states): 1.8 min on 16 vCPUs (AMD EPYC).", "Together these used 18 vCPU-hours."]}}